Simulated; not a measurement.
{"formula": "VMnCo2", "space_group": "P4/mmm", "property": "Bader charges", "method": {"name": "r²SCAN, with Bader's analysis of the density", "program": "our DFT code", "known_error": "In our tests on over 100 crystals, our DFT code's and VASP's mean charges of an element differed by 0.01 e in the median, and by about 0.3 e at most, in perchlorates, where our DFT code's match a calculation with all the electrons."}, "notes": ["A Bader charge is not an oxidation state: in a salt it's usually smaller, and in an alloy it also counts how the atoms share the space.", "Our own script averages the atoms' charges, and gives any maximum of the density on a bond between two like atoms of a non-metal or metalloid to those atoms.", "Electrons between the atoms, as in an electride, count as an atom's unless the density has a maximum there.", "The remaining notes are on the crystal's structure and ground state.", "r²SCAN puts the magnetic metals Cr, Fe and Co too low in energy beside many of their compounds, so one that has been made can seem unstable, most of all where that element is among its competing phases.", "r²SCAN can give a metal moments that are too large, or that the real one lacks, and can choose the wrong order."], "caution": "The crystal's structure or ground state is in some doubt; see the notes after the results.", "values": {"mean_charges_e": {"V": 0.89, "Mn": 0.11, "Co": -0.5}, "mean_basin_volumes_Å3": {"V": 10.1, "Mn": 11.7, "Co": 12.9}}, "structure": {"cell": {"a": 3.538, "c": 3.793}, "sites": [["V", "1a", 0, 0, 0], ["Mn", "1c", 0.5, 0.5, 0], ["Co", "2e", 0, 0.5, 0.5]], "relaxed_in": "r²SCAN", "starting_structure": "a calculated one from the Alexandria database"}, "ground_state": {"method": "r²SCAN", "program": "our DFT code", "energy_above_hull_meV_per_atom": 150, "magnetic_order": "ferrimagnetic"}, "notes_on_the_results": {"notes": ["The remaining notes are on the crystal's structure and ground state.", "The crystal lies 150 meV per atom above another structure of this formula, one from our own calculations in space group Fm-3m."]}, "run_times": {"this_property": ["Our DFT code, r²SCAN single point with Bader charges (4 atoms, 4,394 k-points, spin-polarised): 86 s on 4 vCPUs (AMD EPYC)."]}}